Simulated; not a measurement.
{"formula": "V3F10", "space_group": "Pmma", "property": "magnetic ground state among collinear orders", "method": {"name": "r²SCAN+U (U = 1 eV on V)", "program": "dft", "known_error": "On oxides and halides with a U in our tests, it told rightly whether a magnet has a net moment or is an antiferromagnet in 158 of 184, missed measured ordered moments by 0.3 μB on average, and gave an order to 10 of 11 that really have none. Its competing phases and elements may have used any of our builds. Put on one zero, their energies agreed within 0.13 meV per atom in nine of ten, but about one magnetic run in fifty ended in another state."}, "notes": ["The moments are spins alone, and a site's is that within a sphere whose radius is about 0.4 of its atom's shortest bond.", "A label such as V1 counts that element's sites, in the structure's order.", "The polarisation is averaged over about 0.1 eV."], "caution": "Some of these results are doubtful; see the notes after them.", "structure": {"cell": {"a": 7.481, "b": 7.089, "c": 6.323}, "sites": [["V", "2a", 0, 0, 0], ["V", "4h", 0, 0.2736, 0.5], ["F", "2c", 0, 0, 0.5], ["F", "2e", 0.25, 0, 0.0799], ["F", "4j", 0.0507, 0.5, 0.6655], ["F", "4k", 0.25, 0.271, 0.4225], ["F", "8l", 0.0508, 0.1904, 0.8016]], "relaxed_in": "r²SCAN+U (U = 1 eV on V)", "starting_structure": "a calculated one from the Materials Project"}, "values": {"magnetic_order": "ferromagnetic", "kind_of_order_is_decided_in_this_method": true, "net_moment_μB_per_formula_unit": 5.0, "magnetisation_T": 0.35, "site_moments_μB": {"V1": 1.25, "V2": 1.37}, "spin_polarisation_at_fermi_level_percent": 100, "whole_band_gap_of_the_insulating_spin_eV": 5.05, "list_of_orders": [{"order": "parallel spins", "energy_meV_per_magnetic_atom": 0}, {"order": "spins opposed in none of the V2–V2 pairs at 3.21 Å, half of the V1–V2 pairs at 3.71 Å and none of the V2–V2 pairs at 3.88 Å", "energy_meV_per_magnetic_atom": 4.2}, {"order": "spins opposed in all of the V2–V2 pairs at 3.21 Å, none of the V1–V2 pairs at 3.71 Å and none of the V2–V2 pairs at 3.88 Å", "energy_meV_per_magnetic_atom": 6.4}]}, "ground_state": {"method": "r²SCAN+U", "program": "dft", "energy_above_hull_meV_per_atom": 55}, "notes_on_the_results": {"notes": ["By their coarse meshes of k-points, the list's energies can be several meV off.", "The pairs that F bridges at over 140° are V–F–V at 3.71 to 3.88 Å (143 to 180°).", "This is the lowest state found from 36 collinear starts. The list's distances and energies, per V, are from rougher runs with fewer k-points, on the structure relaxed from parallel spins. With the full k-points, and relaxed only where that promised a gain, the best other state lies 4.2 meV per V higher. The list leaves out further states, from +7.8 up.", "The electrons with a U may settle in several states, and this is the lowest that a search found in this cell.", "The ground state's Fermi level lies about 0.4 eV below a gap of about 0.6 eV, with 2 holes between them for every 26 atoms. It is a half-metal, with its gap in the minority spin.", "The crystal comes out as a metal with its U, which suits insulators: a U favours moments, and an order of charges or orbitals that would open a gap can be missed."]}}